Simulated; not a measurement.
{"formula": "C8H28Cl8N4O2Sn", "space_group": "P-1", "property": "band gap", "method": {"name": "HSE06, without phonons or spin–orbit coupling, but for the values that name the coupling", "program": "dft", "known_error": "In our tests on crystals of molecules or rare-gas atoms, HSE06's gap was 2 to 4.6 eV narrower than our G₀W₀'s and 3.8 narrower than one measured band gap, though 0.3 above one edge of absorption."}, "notes": ["The change that spin–orbit coupling makes to the gap is from HSE06 made self-consistent with it.", "Coordinates of k are in the reciprocal axes of the conventional cell."], "structure": {"cell": {"a": 6.899, "b": 7.24, "c": 11.872, "alpha": 94.05, "beta": 100.26, "gamma": 116.38}, "sites": [["N", "2i", 0.2239, 0.1121, 0.5756], ["N", "2i", 0.2961, 0.6218, 0.1601], ["H", "2i", 0.0328, 0.9003, 0.348], ["H", "2i", 0.0715, 0.926, 0.6958], ["H", "2i", 0.1204, 0.5941, 0.395], ["H", "2i", 0.1082, 0.5776, 0.6764], ["H", "2i", 0.0996, 0.3004, 0.4975], ["H", "2i", 0.1654, 0.546, 0.1998], ["H", "2i", 0.2416, 0.6791, 0.091], ["H", "2i", 0.2846, 0.0081, 0.5529], ["H", "2i", 0.3015, 0.2673, 0.4347], ["H", "2i", 0.3406, 0.5158, 0.1265], ["H", "2i", 0.3306, 0.3739, 0.7046], ["H", "2i", 0.4025, 0.1027, 0.8024], ["H", "2i", 0.4146, 0.8852, 0.2871], ["H", "2i", 0.4763, 0.6103, 0.3808], ["Sn", "1a", 0, 0, 0], ["C", "2i", 0.0232, 0.9898, 0.6218], ["C", "2i", 0.1553, 0.189, 0.4697], ["C", "2i", 0.4053, 0.2887, 0.6654], ["C", "2i", 0.4835, 0.7968, 0.2457], ["O", "2i", 0.0309, 0.5346, 0.3152], ["Cl", "2i", 0.1955, 0.3062, 0.9118], ["Cl", "2i", 0.1992, 0.8249, 0.9284], ["Cl", "2i", 0.2951, 0.1642, 0.1783], ["Cl", "2i", 0.3348, 0.7467, 0.5561]], "relaxed_in": "r²SCAN+rVV10", "starting_structure": "a measured one from the Crystallography Open Database"}, "values": {"band_gap_eV": 4.52, "gap_type": "indirect", "valence_top_at": "zone-boundary point k = (0.5, 0, −0.5)", "conduction_bottom_at": "Γ", "least_direct_gap_eV": 4.57, "least_direct_gap_at": "Γ", "band_gap_with_spin_orbit_eV": 4.52, "least_direct_gap_with_spin_orbit_eV": 4.56}, "ground_state": {"method": "r²SCAN+rVV10", "program": "dft", "energy_above_hull_meV_per_atom": 93, "band_gap_eV": 3.62, "band_gap_with_spin_orbit_eV": 3.62, "magnetic_order": "none"}, "notes_on_the_results": {"notes": ["The remaining notes are on the crystal's structure and ground state.", "Its volume ends 5% smaller than in the measured structure from which it began. The calculation leaves out thermal and zero-point expansion."]}, "run_times": {"this_property": ["HSE06 single point with band energies, 2 runs (51 atoms, 12 k-points): 26 s (bands at 1 k-point) and 42 s (bands at 8 k-points) on 16 vCPUs (Intel Xeon).", "HSE06+SOC single point with band energies (51 atoms, 12 k-points, bands at 1 k-point): 3.5 min on 32 vCPUs (Intel Xeon).", "Together these used 2.2 vCPU-hours."]}}